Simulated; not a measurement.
{"formula": "LiAgNpBr6", "space_group": "P-31c", "property": "effective masses", "method": {"name": "r²SCAN+rVV10 without spin–orbit coupling or phonons, as the bare bands' conductivity masses, averaged over each edge's carriers at 300 K", "program": "The DFT code and BoltzTraP2 26.3.1"}, "notes": ["A carrier's mass is the harmonic mean over directions.", "The distance to the next band is the least at one k-point, among the states within 0.1 eV of the edge.", "A density-of-states mass is that of one band with both spins which would hold as many carriers.", "The moments are held in their order, which a real crystal may have lost at 300 K. Another order, even of nearly the same energy, can halve or double a heavy mass.", "In reality an actinide's 5f bands are much changed by spin–orbit coupling and by correlation, which are left out, so the figures for any edge that is made of them are only a rough guide.", "The remaining notes are on the crystal's structure and ground state.", "A partly filled 5f shell has several states in r²SCAN, and a calculation can end in one that is up to 0.1 eV per atom above the lowest, with another gap and another ranking of the magnetic orders.", "The ground state's moments on neptunium are the spins alone, without the orbital moments that spin–orbit coupling brings. The real moments on neptunium, and their order, may be quite different, or they may vanish.", "r²SCAN puts the filled 5f levels of neptunium too high and the empty ones too low, so the real gap may be much wider than r²SCAN's, as it was by 1.5 to 2 eV in our tests of three dioxides.", "r²SCAN+rVV10 can choose the wrong magnetic order, or give one to a crystal that really has none."], "caution": "Some of these results are doubtful; see the notes after them.", "structure": {"cell": {"a": 6.857, "c": 12.65}, "sites": [["Li", "2c", "1/3", "2/3", 0.25], ["Ag", "2b", 0, 0, 0], ["Np", "2d", "2/3", "1/3", 0.25], ["Br", "12i", 0.005, 0.3469, 0.1257]], "relaxed_in": "r²SCAN+rVV10", "starting_structure": "a calculated one from the Alexandria database"}, "values": {"electron_mass_mₑ": 18, "electron_masses_by_direction_mₑ": {"in the ab plane": 22, "along c": 14}, "electron_density_of_states_mass_mₑ": 10, "effective_density_of_conduction_states_at_300_K_per_cm3": 8.5e+20, "conduction_bottom_at": "Γ", "distance_to_the_next_conduction_band_of_its_spin_eV": 0.0, "distance_to_the_conduction_bottom_of_the_other_spin_eV": 0.66, "hole_mass_mₑ": 6.1, "hole_masses_by_direction_mₑ": {"in the ab plane": 7.0, "along c": 4.8}, "hole_density_of_states_mass_mₑ": 7.5, "effective_density_of_valence_states_at_300_K_per_cm3": 5.1e+20, "valence_top_at": "M", "distance_to_the_next_valence_band_of_its_spin_eV": 0.0, "distance_to_the_valence_top_of_the_other_spin_eV": 0.11}, "ground_state": {"method": "r²SCAN+rVV10", "program": "dft", "energy_above_hull_meV_per_atom": 5, "magnetic_order": "ferromagnetic", "kind_of_order_is_decided_in_this_method": false}, "notes_on_the_results": {"notes": ["HSE06 puts the valence top in the other spin, so the holes' masses may differ from these.", "The gap of these bands, 1.39 eV, is well under HSE06's, 2.54, so their edges may be other states than the real ones, or have other shapes.", "The remaining notes are on the crystal's structure and ground state.", "The magnetic order is undecided, since the lowest states are too close to rank with confidence."], "on_the_method": {"known_error": "We have no test on magnets or on bands as narrow as its electrons' and holes', whose masses depend strongly on the functional, and whose real carriers often hop as small polarons."}}, "run_times": {"this_property": ["r²SCAN+rVV10 single point with band energies, 9 runs (18 atoms, 75 k-points, spin-polarised): from 75 s (bands at 24 k-points) to 3.8 min (bands at 320 k-points) on 16 vCPUs (Intel Xeon), summing to 21 min.", "BoltzTraP2, band interpolation and Boltzmann transport (18 atoms, 20 bands, 277 irreducible k-points): 9 s on 4 vCPUs (AMD EPYC).", "Together these used 5.6 vCPU-hours."]}}